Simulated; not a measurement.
{"formula": "TlF3", "space_group": "Pnma", "property": "band gap under pressure", "method": {"name": "r²SCAN, from cells of slightly less and more volume with the shape and atoms relaxed, at 0 K", "program": "our DFT code", "known_error": "In our tests of r²SCAN on nine mostly stiff crystals without moments, the gap's dE/d ln V was on average 1.0 eV from the measured one and its dE/dP 7 meV per GPa, though a soft crystal's error per GPa can be many times that."}, "notes": ["The slopes leave out spin–orbit coupling, which can change them.", "The remaining notes are on the crystal's structure and ground state.", "The gap of a halide in r²SCAN is typically 25 to 35% too narrow, by our tests."], "caution": "Some of these results are doubtful; see the notes after them.", "values": {"gap_slope_with_pressure_meV_per_GPa": 6.6, "gap_slope_with_log_volume_eV": -0.43, "least_direct_gap_slope_with_log_volume_eV": -1.37, "hydrostatic_bulk_modulus_GPa": 65.2}, "structure": {"cell": {"a": 5.908, "b": 7.023, "c": 4.828}, "sites": [["Tl", "4c", 0.1296, 0.25, 0.04], ["F", "4c", 0.464, 0.25, 0.8682], ["F", "8d", 0.1627, 0.5675, 0.8405]], "relaxed_in": "r²SCAN", "starting_structure": "a measured one from the Crystallography Open Database"}, "ground_state": {"method": "r²SCAN", "program": "our DFT code", "energy_above_hull_meV_per_atom": 0, "band_gap_eV": 1.98, "band_gap_with_spin_orbit_eV": 2.0, "magnetic_order": "none"}, "notes_on_the_results": {"notes": ["With 2% less and more volume (steps of 0.02 in ln V), and the shape and atoms relaxed, the pressure changes by +1.39 and −1.22 GPa, which is a bulk modulus of 65.2 GPa. Each 1% of volume changes a by −0.13%, b by 0.38% and c by 0.75%.", "The r²SCAN gap changes by +10 meV when squeezed and by −7 meV when stretched, so dE/d ln V is −0.43 eV and dE/dP is 6.6 meV per GPa.", "The least direct gap changes by +29 meV when squeezed and by −26 meV when stretched, so its dE/d ln V is −1.37 eV and its dE/dP is 21.1 meV per GPa.", "A slope of under 1 eV in the volume is within the method's error, so even its sign is unsure.", "The remaining notes are on the crystal's structure and ground state.", "Only estimates put some other structures of this formula higher, so one may still be lower. They rest partly on a stored DFT result in VASP's r²SCAN, shifted by a fit to the scale of our DFT code's r²SCAN, and partly on a structure that a learned potential relaxed, and DFT didn't."]}, "run_times": {"this_property": ["Our DFT code, r²SCAN relaxation in a fixed cell, 8 runs (16 atoms, 200 k-points): from 6 s (1 step) to 15 s (4 steps) on 16 vCPUs (AMD EPYC), summing to 98 s.", "Our DFT code, r²SCAN single point with band energies, 3 runs (16 atoms, 48 k-points, bands at 44 k-points): 13 to 16 s each on 4 vCPUs (AMD EPYC), summing to 45 s.", "Together these used 29 vCPU-minutes."]}}